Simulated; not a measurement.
{"formula": "ZrAl", "space_group": "Cmcm", "property": "shifts of the vibrations at Γ with pressure", "method": {"name": "harmonic modes at Γ, from force constants by perturbation theory in r²SCAN, in cells with 2% less and more volume, with the shape and atoms relaxed", "program": "The DFT code, with our own scripts for the modes and their slopes", "known_error": "In our only test on a metal, Sb, the slope was nearly twice the measured one, while in 14 insulators without moments, half of 62 measured slopes, all under 10 cm⁻¹ per GPa, were met within 0.4."}, "notes": ["A Grüneisen parameter is −d ln ν/d ln V, and a slope is that times the frequency over the bulk modulus, both at zero pressure and 0 K.", "In our tests, two codes' Grüneisen parameters differed by up to 0.15 for lines above 170 cm⁻¹, and mostly by up to 0.4 for those from 90 to 150, and none under 90 was compared. For a line near 90 cm⁻¹ that pressure softens fast, they were −5.9 and −4.4.", "In our tests on 20 non-magnetic metals in r²SCAN, 1.5 times the k-points along each axis changed the highest line's Grüneisen parameter by 3% or less in 18, and by 10 and 14% in the other two.", "The k-points can move a metal's low modes far: in our tests a denser mesh raised one by half in one metal, and made a large imaginary one real in another."], "caution": "Some of these results are doubtful; see the notes after them.", "structure": {"cell": {"a": 3.369, "b": 10.904, "c": 4.274}, "sites": [["Zr", "4c", 0, 0.1592, 0.25], ["Al", "4c", 0, 0.4289, 0.25]], "relaxed_in": "r²SCAN", "starting_structure": "a calculated one from the Materials Project"}, "values": {"highest_mode_slope_cm-1_per_GPa": 5.0, "highest_mode_gruneisen_parameter": 1.45, "least_gruneisen_parameter_of_modes_from_50_cm-1": 1.0, "modes": [{"frequency_cm-1": 130, "symmetry": "B3g", "allowed_in": "Raman", "gruneisen_parameter": 1.7, "slope_cm-1_per_GPa": 1.9, "kinetic_energy_and_motion": "Zr 95%"}, {"frequency_cm-1": 143, "symmetry": "B1g", "allowed_in": "Raman", "gruneisen_parameter": 1.0, "slope_cm-1_per_GPa": 1.2, "kinetic_energy_and_motion": "Zr 81%, Al 19%"}, {"frequency_cm-1": 160, "symmetry": "Ag", "allowed_in": "Raman", "gruneisen_parameter": 1.6, "slope_cm-1_per_GPa": 2.2, "kinetic_energy_and_motion": "Zr 96%"}, {"frequency_cm-1": 249, "symmetry": "B3u", "allowed_in": "infrared", "gruneisen_parameter": 1.33, "slope_cm-1_per_GPa": 2.9, "kinetic_energy_and_motion": "Al 77%, Zr 23%"}, {"frequency_cm-1": 249, "symmetry": "B1g", "allowed_in": "Raman", "gruneisen_parameter": 1.05, "slope_cm-1_per_GPa": 2.3, "kinetic_energy_and_motion": "Al 81%, Zr 19%"}, {"frequency_cm-1": 290, "symmetry": "B2u", "allowed_in": "infrared", "gruneisen_parameter": 1.5, "slope_cm-1_per_GPa": 3.8, "kinetic_energy_and_motion": "Al 77%, Zr 23%"}, {"frequency_cm-1": 299, "symmetry": "B1u", "allowed_in": "infrared", "gruneisen_parameter": 1.3, "slope_cm-1_per_GPa": 3.4, "kinetic_energy_and_motion": "Al 77%, Zr 23%"}, {"frequency_cm-1": 331, "symmetry": "Ag", "allowed_in": "Raman", "gruneisen_parameter": 1.44, "slope_cm-1_per_GPa": 4.2, "kinetic_energy_and_motion": "Al 96%"}, {"frequency_cm-1": 395, "symmetry": "B3g", "allowed_in": "Raman", "gruneisen_parameter": 1.45, "slope_cm-1_per_GPa": 5.0, "kinetic_energy_and_motion": "Al 95%"}], "bulk_modulus_GPa": 114, "percent_change_of_axes_for_1_percent_of_volume": {"a": 0.42, "b": 0.3, "c": 0.28}}, "ground_state": {"method": "r²SCAN", "program": "dft", "energy_above_hull_meV_per_atom": 22, "magnetic_order": "none"}, "notes_on_the_results": {"notes": ["If it's really a metal, free electrons largely hide the infrared lines.", "A separate calculation of its harmonic spectrum, by frozen waves, found no imaginary mode at its own wavevectors.", "The remaining notes are on the crystal's structure and ground state.", "Learned potentials relaxed some other structures of this formula and put them higher, and DFT didn't calculate them, so one may still be lower."]}, "run_times": {"this_property": ["r²SCAN relaxation in a fixed cell, 8 runs (4 atoms, 2,560 k-points): from 6 s (2 steps) to 11 s (1 step) on 16 vCPUs, summing to 62 s.", "r²SCAN DFPT Γ-point phonons with their ground state, 3 runs (4 atoms, 2,560 k-points): 1.9 to 2.0 min each on 16 vCPUs, summing to 6.0 min.", "Together these used 1.9 vCPU-hours."]}}